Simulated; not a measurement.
{"formula": "YSF", "space_group": "Pnma", "property": "Bader charges", "method": {"name": "r²SCAN, with Bader's analysis of the density", "program": "our DFT code", "known_error": "In our tests on over 100 crystals, our DFT code's and VASP's mean charges of an element differed by 0.01 e in the median, and by about 0.3 e at most, in perchlorates, where our DFT code's match a calculation with all the electrons."}, "notes": ["A Bader charge is not an oxidation state: in a salt it's usually smaller, and in an alloy it also counts how the atoms share the space.", "Our own script averages the atoms' charges, and gives any maximum of the density on a bond between two like atoms of a non-metal or metalloid to those atoms.", "The remaining notes are on the crystal's structure and ground state.", "The gap in r²SCAN is typically 20 to 30% too narrow, by our tests."], "caution": "The crystal's structure or ground state is in some doubt; see the notes after the results.", "values": {"mean_charges_e": {"Y": 2.2, "S": -1.37, "F": -0.83}, "mean_basin_volumes_Å3": {"Y": 13.5, "S": 33.7, "F": 14.3}}, "structure": {"cell": {"a": 11.446, "b": 4.02, "c": 5.347}, "sites": [["Y", "4c", 0.1467, 0.25, 0.0271], ["S", "4c", 0.1803, 0.25, 0.5269], ["F", "4c", 0.446, 0.25, 0.5546]], "relaxed_in": "r²SCAN", "starting_structure": "a calculated one from the Open Quantum Materials Database"}, "ground_state": {"method": "r²SCAN", "program": "our DFT code", "energy_above_hull_meV_per_atom": 30, "magnetic_order": "none"}, "notes_on_the_results": {"notes": ["The remaining notes are on the crystal's structure and ground state.", "The crystal lies 30 meV per atom above another structure of this formula, one from the Materials Project in space group P4/nmm."]}, "run_times": {"this_property": ["Our DFT code, r²SCAN single point with Bader charges (12 atoms, 180 k-points): 14 s on 4 vCPUs (AMD EPYC)."]}}